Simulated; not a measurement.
{"formula": "Y8SnGe3Te4", "space_group": "R-3m", "property": "electric field gradients and quadrupole couplings", "method": {"name": "r²SCAN+rVV10", "program": "dft", "known_error": "In our tests on 74 crystals, 83 quadrupole couplings of various elements lay typically 10% from the measured ones, and within 25% four times in five, though small ones can be far off."}, "notes": ["The gradients are for atoms at rest. Vzz is the tensor's principal value of largest size. A coupling is the size of eQVzz/h, for the isotope's tabulated quadrupole moment Q (Stone, IAEA, INDC(NDS)-0833, 2021). A site's number counts its element's sites in the structure's order.", "Spin–orbit coupling is left out, which can move the gradients at and beside Sn and Te. In our tests it moved some heavy elements' by next to nothing, and Bi's in Bi₂Se₃ by over half."], "caution": "Some of these results are doubtful; see the notes after them.", "values": {"sites": {"Y1": {"Vzz_1e21_V_per_m2": 0.69, "asymmetry": 0.0}, "Y2": {"Vzz_1e21_V_per_m2": 0.57, "asymmetry": 0.37}, "Sn": {"Vzz_1e21_V_per_m2": null}, "Ge": {"Vzz_1e21_V_per_m2": -0.86, "asymmetry": 0.68, "Vzz_axis": "at 20° to its shortest bond (to Y)", "isotope": "73Ge", "quadrupole_coupling_size_MHz": 4.1, "highest_NQR_line_MHz": 0.657}, "Te1": {"Vzz_1e21_V_per_m2": 0.23, "asymmetry": 0.0}, "Te2": {"Vzz_1e21_V_per_m2": 1.87, "asymmetry": 0.4}}}, "structure": {"cell": {"a": 8.539, "c": 21.316}, "sites": [["Y", "6c", 0, 0, 0.2606], ["Y", "18h", 0.1624, 0.8376, 0.5919], ["Sn", "3a", 0, 0, 0], ["Ge", "9e", 0.5, 0, 0], ["Te", "3b", 0, 0, 0.5], ["Te", "9d", 0.5, 0, 0.5]], "relaxed_in": "r²SCAN+rVV10", "starting_structure": "a calculated one from the Alexandria database"}, "ground_state": {"method": "r²SCAN+rVV10", "program": "dft", "energy_above_hull_meV_per_atom": 12, "magnetic_order": "none"}, "notes_on_the_results": {"notes": ["In 10²¹ V/m², Vzz comes out as +0.13 (asymmetry 0.00) at Sn. That isn't given as a value, since it changes much with the k-points.", "At Ge, a coarser mesh of k-points changes the gradient by 6%.", "By Löwdin's projections, Ge's p orbital along the axis of Vzz holds 1.15 electrons, and the two across it 1.15 each on average. These counts move charge from anions to cations, so they compare only between sites with like neighbours, and to about 0.03 electron. In our tests an imbalance of under 0.2 electron followed the gradient poorly.", "At Y1, Y2, Te1 and Te2, a coarser mesh of k-points may change the gradient by up to a quarter, or by 0.04 × 10²¹ V/m² where it is small.", "The remaining notes are on the crystal's structure and ground state.", "The ground state's bands, in r²SCAN+rVV10, touch or overlap only slightly, and that functional can close a real gap."]}, "run_times": {"this_property": ["r²SCAN+rVV10 single point with electric field gradients, 2 runs (16 atoms): 14 s (6×6×6 k-mesh) and 19 s (432 k-points) on 16 vCPUs (AMD EPYC).", "r²SCAN+rVV10 single point (16 atoms, 8×8×8 k-mesh): 25 s on 16 vCPUs (AMD EPYC).", "Together these used 15 vCPU-minutes."]}}